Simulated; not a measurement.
{"material": "amorphous Ga₀.₈Hf₀.₂O₁.₆ on 4H-SiC", "family": "amorphous insulators on GaN and silicon carbide", "design": {"channel": "4H-SiC", "host": "Ga", "guest": "Hf", "share": 0.2, "nitrogen": 0}, "what": "one periodic stack of amorphous Ga₀.₈Hf₀.₂O₁.₆ and 4H-SiC(0001), with two interfaces", "formula": "Ga32Hf8C120H24O76Si120", "method": "Quenched from the melt with the learned potential PET-MAD, and partly relaxed in r²SCAN with the channel's inner planes held. The barriers use this stack's line-up, HSE06 edges for the channel, and dielectric-dependent PBE0 edges for the vibrating glass. The channel is two mirrored halves, whose backs are capped with hydrogen and face each other across a gap.", "check_against_measurements": {"summary": "Barriers for holes were compared with 18 photoemission values from three groups, mostly of simple oxides on GaN. A change of insulator within one group's values was 0.63 eV off, against 1.03 eV for predicting no change, but among the metal oxides alone it was hardly better than predicting no change. Barriers for electrons failed the same check (1.6 eV off, no better than no change), and oxynitrides, the interface's own dipole and the other properties are unchecked.", "properties": {"barrier for holes": {"bar": "missed, with an error in a change of 0.63 eV, where 0.5 was allowed and predicting no change gives 1.03", "least_change_taken_as_resolved": "0.65 eV"}}, "failed": {"barrier for electrons": "an error in a change of 1.63 eV, against a bar of 0.50 and 1.60 for predicting no change"}}, "known_limit": "Against 12 measured cases on GaN and SiC, ten of this method's conduction edges were within about 0.8 eV, as often high as low. MgO's was about 3 eV too low, and that of an oxide of Al and Ti 1.5 eV too high. So a change in the barrier for electrons between insulators was no better than predicting none.", "caveats": ["By our own rule, a cell is partly crystallised if its cations' strongest Bragg peak is over half a perfect crystal's. Glassy ones have 0.15 to 0.4 of it, and some lie between.", "The hybrid's gaps of these glasses can miss those of real films by about 2 eV either way. Silica's is 9.9 eV against a measured 8.9 (Afanas'ev and Stesmans, 2000), and MgO's barriers on GaN are 2.3 eV for holes and 0.1 for electrons, against a measured 1.2 and 2.8 (Supardan and colleagues, 2019)."], "quench_ps": 13.8, "partly_crystallised": false, "strongest_bragg_peak_of_the_cations": 0.438, "barriers_ev": {"electrons": -0.741, "holes": 2.679}, "r2scan_gap_at_one_k_point_ev": 1.939, "largest_force_left_ev_angstrom": 0.106, "structure_from_learned_potential": {"lattice_angstrom": [[9.228, 5.328, 0.0], [-9.228, 5.328, 0.0], [0.0, 0.0, 45.045]], "sites_fractional": [["Si", 0.9994, 0.5056, 0.6086], ["Si", 0.165, 0.835, 0.6102], ["Si", 0.9973, 0.0034, 0.6105], ["Si", 0.1687, 0.3359, 0.6084], ["Si", 0.3359, 0.6704, 0.6095], ["Si", 0.3346, 0.1677, 0.6095], ["Si", 0.4965, 0.4997, 0.6105], ["Si", 0.6689, 0.8388, 0.6067], ["Si", 0.503, 0.0023, 0.6067], ["Si", 0.6643, 0.3319, 0.6089], ["Si", 0.8312, 0.6704, 0.6084], ["Si", 0.8364, 0.1732, 0.6084], ["C", 0.1677, 0.67, 0.5954], ["C", 0.3329, 0.001, 0.5953], ["C", 0.1668, 0.1666, 0.5956], ["C", 0.3335, 0.5025, 0.5949], ["C", 0.5006, 0.835, 0.5936], ["C", 0.4993, 0.3343, 0.5952], ["C", 0.6634, 0.6671, 0.595], ["C", 0.8358, 0.0057, 0.5942], ["C", 0.669, 0.1695, 0.5938], ["C", 0.8307, 0.5013, 0.5948], ["C", 0.9999, 0.8378, 0.5952], ["C", 0.0028, 0.3391, 0.5947], ["Si", 0.1668, 0.6671, 0.5531], ["Si", 0.3327, 0.0001, 0.5529], ["Si", 0.1666, 0.166, 0.5531], ["Si", 0.3334, 0.5005, 0.553], ["Si", 0.4998, 0.8332, 0.5522], ["Si", 0.4998, 0.3336, 0.553], ["Si", 0.6656, 0.666, 0.5529], ["Si", 0.8342, 0.0012, 0.5525], ["Si", 0.6674, 0.1672, 0.5523], ["Si", 0.8326, 0.5, 0.5528], ["Si", 0.0003, 0.8346, 0.5531], ["Si", 0.0007, 0.3346, 0.5527], ["C", 0.1667, 0.5, 0.5386], ["C", 0.3333, 0.8333, 0.5386], ["C", 0.1667, 1.0, 0.5386], ["C", 0.3333, 0.3333, 0.5386], ["C", 0.5, 0.6667, 0.5386], ["C", 0.5, 0.1667, 0.5386], ["C", 0.6667, 0.5, 0.5386], ["C", 0.8333, 0.8333, 0.5386], ["C", 0.6667, 1.0, 0.5386], ["C", 0.8333, 0.3333, 0.5386], ["C", 0.0, 0.6667, 0.5386], ["C", 0.0, 0.1667, 0.5386], ["Si", 0.1667, 0.5, 0.4966], ["Si", 0.3333, 0.8333, 0.4966], ["Si", 0.1667, 1.0, 0.4966], ["Si", 0.3333, 0.3333, 0.4966], ["Si", 0.5, 0.6667, 0.4966], ["Si", 0.5, 0.1667, 0.4966], ["Si", 0.6667, 0.5, 0.4966], ["Si", 0.8333, 0.8333, 0.4966], ["Si", 0.6667, 1.0, 0.4966], ["Si", 0.8333, 0.3333, 0.4966], ["Si", 0.0, 0.6667, 0.4966], ["Si", 0.0, 0.1667, 0.4966], ["C", 0.1667, 0.6667, 0.4826], ["C", 0.3333, 0.0, 0.4826], ["C", 0.1667, 0.1667, 0.4826], ["C", 0.3333, 0.5, 0.4826], ["C", 0.5, 0.8333, 0.4826], ["C", 0.5, 0.3333, 0.4826], ["C", 0.6667, 0.6667, 0.4826], ["C", 0.8333, 0.0, 0.4826], ["C", 0.6667, 0.1667, 0.4826], ["C", 0.8333, 0.5, 0.4826], ["C", 0.0, 0.8333, 0.4826], ["C", 0.0, 0.3333, 0.4826], ["Si", 0.1667, 0.6667, 0.4407], ["Si", 0.3333, 0.0, 0.4407], ["Si", 0.1667, 0.1667, 0.4407], ["Si", 0.3333, 0.5, 0.4407], ["Si", 0.5, 0.8333, 0.4407], ["Si", 0.5, 0.3333, 0.4407], ["Si", 0.6667, 0.6667, 0.4407], ["Si", 0.8333, 0.0, 0.4407], ["Si", 0.6667, 0.1667, 0.4407], ["Si", 0.8333, 0.5, 0.4407], ["Si", 0.0, 0.8333, 0.4407], ["Si", 0.0, 0.3333, 0.4407], ["C", 1.0, 0.5, 0.4268], ["C", 0.1667, 0.8333, 0.4268], ["C", 0.0, 0.0, 0.4268], ["C", 0.1667, 0.3333, 0.4268], ["C", 0.3333, 0.6667, 0.4268], ["C", 0.3333, 0.1667, 0.4268], ["C", 0.5, 0.5, 0.4268], ["C", 0.6667, 0.8333, 0.4268], ["C", 0.5, 1.0, 0.4268], ["C", 0.6667, 0.3333, 0.4268], ["C", 0.8333, 0.6667, 0.4268], ["C", 0.8333, 0.1667, 0.4268], ["Si", 1.0, 0.5, 0.3848], ["Si", 0.1667, 0.8333, 0.3848], ["Si", 0.0, 0.0, 0.3848], ["Si", 0.1667, 0.3333, 0.3848], ["Si", 0.3333, 0.6667, 0.3848], ["Si", 0.3333, 0.1667, 0.3848], ["Si", 0.5, 0.5, 0.3848], ["Si", 0.6667, 0.8333, 0.3848], ["Si", 0.5, 1.0, 0.3848], ["Si", 0.6667, 0.3333, 0.3848], ["Si", 0.8333, 0.6667, 0.3848], ["Si", 0.8333, 0.1667, 0.3848], ["C", 0.1667, 0.6667, 0.3708], ["C", 0.3333, 0.0, 0.3708], ["C", 0.1667, 0.1667, 0.3708], ["C", 0.3333, 0.5, 0.3708], ["C", 0.5, 0.8333, 0.3708], ["C", 0.5, 0.3333, 0.3708], ["C", 0.6667, 0.6667, 0.3708], ["C", 0.8333, 0.0, 0.3708], ["C", 0.6667, 0.1667, 0.3708], ["C", 0.8333, 0.5, 0.3708], ["C", 0.0, 0.8333, 0.3708], ["C", 0.0, 0.3333, 0.3708], ["H", 0.1667, 0.6667, 0.347], ["H", 0.3333, 0.0, 0.347], ["H", 0.1667, 0.1667, 0.347], ["H", 0.3333, 0.5, 0.347], ["H", 0.5, 0.8333, 0.347], ["H", 0.5, 0.3333, 0.347], ["H", 0.6667, 0.6667, 0.347], ["H", 0.8333, 0.0, 0.347], ["H", 0.6667, 0.1667, 0.347], ["H", 0.8333, 0.5, 0.347], ["H", 0.0, 0.8333, 0.347], ["H", 0.0, 0.3333, 0.347], ["Si", 0.9975, 0.4971, 0.9993], ["Si", 0.1666, 0.8311, 0.9992], ["Si", 0.0017, 0.0003, 0.9993], ["Si", 0.1683, 0.3387, 0.0007], ["Si", 0.3359, 0.6667, 0.9993], ["Si", 0.3387, 0.1653, 0.9997], ["Si", 0.4978, 0.4987, 1.0], ["Si", 0.6688, 0.8298, 0.0007], ["Si", 0.5027, 0.9962, 0.0013], ["Si", 0.6707, 0.3315, 0.0018], ["Si", 0.8291, 0.66, 0.9998], ["Si", 0.8389, 0.1672, 0.9986], ["C", 0.1676, 0.665, 0.0127], ["C", 0.3353, 0.9984, 0.014], ["C", 0.1714, 0.1687, 0.0127], ["C", 0.3349, 0.5016, 0.0145], ["C", 0.5014, 0.8311, 0.0142], ["C", 0.5016, 0.3324, 0.0135], ["C", 0.6658, 0.663, 0.0144], ["C", 0.8352, 0.9994, 0.0133], ["C", 0.6694, 0.1637, 0.0141], ["C", 0.8341, 0.4986, 0.0148], ["C", 0.9984, 0.8304, 0.0131], ["C", 0.0003, 0.3329, 0.0144], ["Si", 0.1667, 0.6663, 0.0552], ["Si", 0.3334, 0.9998, 0.0559], ["Si", 0.1677, 0.167, 0.0554], ["Si", 0.3336, 0.5007, 0.056], ["Si", 0.4999, 0.8328, 0.0561], ["Si", 0.4998, 0.3331, 0.0558], ["Si", 0.6666, 0.666, 0.056], ["Si", 0.8338, 0.0002, 0.0555], ["Si", 0.6676, 0.1661, 0.056], ["Si", 0.8338, 0.5001, 0.0562], ["Si", 0.9993, 0.8327, 0.0553], ["Si", 0.9998, 0.3333, 0.0558], ["C", 0.1667, 0.5, 0.0697], ["C", 0.3333, 0.8333, 0.0697], ["C", 0.1667, 1.0, 0.0697], ["C", 0.3333, 0.3333, 0.0697], ["C", 0.5, 0.6667, 0.0697], ["C", 0.5, 0.1667, 0.0697], ["C", 0.6667, 0.5, 0.0697], ["C", 0.8333, 0.8333, 0.0697], ["C", 0.6667, 1.0, 0.0697], ["C", 0.8333, 0.3333, 0.0697], ["C", 0.0, 0.6667, 0.0697], ["C", 0.0, 0.1667, 0.0697], ["Si", 0.1667, 0.5, 0.1118], ["Si", 0.3333, 0.8333, 0.1118], ["Si", 0.1667, 1.0, 0.1118], ["Si", 0.3333, 0.3333, 0.1118], ["Si", 0.5, 0.6667, 0.1118], ["Si", 0.5, 0.1667, 0.1118], ["Si", 0.6667, 0.5, 0.1118], ["Si", 0.8333, 0.8333, 0.1118], ["Si", 0.6667, 1.0, 0.1118], ["Si", 0.8333, 0.3333, 0.1118], ["Si", 0.0, 0.6667, 0.1118], ["Si", 0.0, 0.1667, 0.1118], ["C", 0.1667, 0.6667, 0.1258], ["C", 0.3333, 0.0, 0.1258], ["C", 0.1667, 0.1667, 0.1258], ["C", 0.3333, 0.5, 0.1258], ["C", 0.5, 0.8333, 0.1258], ["C", 0.5, 0.3333, 0.1258], ["C", 0.6667, 0.6667, 0.1258], ["C", 0.8333, 0.0, 0.1258], ["C", 0.6667, 0.1667, 0.1258], ["C", 0.8333, 0.5, 0.1258], ["C", 0.0, 0.8333, 0.1258], ["C", 0.0, 0.3333, 0.1258], ["Si", 0.1667, 0.6667, 0.1677], ["Si", 0.3333, 0.0, 0.1677], ["Si", 0.1667, 0.1667, 0.1677], ["Si", 0.3333, 0.5, 0.1677], ["Si", 0.5, 0.8333, 0.1677], ["Si", 0.5, 0.3333, 0.1677], ["Si", 0.6667, 0.6667, 0.1677], ["Si", 0.8333, 0.0, 0.1677], ["Si", 0.6667, 0.1667, 0.1677], ["Si", 0.8333, 0.5, 0.1677], ["Si", 0.0, 0.8333, 0.1677], ["Si", 0.0, 0.3333, 0.1677], ["C", 1.0, 0.5, 0.1815], ["C", 0.1667, 0.8333, 0.1815], ["C", 0.0, 0.0, 0.1815], ["C", 0.1667, 0.3333, 0.1815], ["C", 0.3333, 0.6667, 0.1815], ["C", 0.3333, 0.1667, 0.1815], ["C", 0.5, 0.5, 0.1815], ["C", 0.6667, 0.8333, 0.1815], ["C", 0.5, 1.0, 0.1815], ["C", 0.6667, 0.3333, 0.1815], ["C", 0.8333, 0.6667, 0.1815], ["C", 0.8333, 0.1667, 0.1815], ["Si", 1.0, 0.5, 0.2236], ["Si", 0.1667, 0.8333, 0.2236], ["Si", 0.0, 0.0, 0.2236], ["Si", 0.1667, 0.3333, 0.2236], ["Si", 0.3333, 0.6667, 0.2236], ["Si", 0.3333, 0.1667, 0.2236], ["Si", 0.5, 0.5, 0.2236], ["Si", 0.6667, 0.8333, 0.2236], ["Si", 0.5, 1.0, 0.2236], ["Si", 0.6667, 0.3333, 0.2236], ["Si", 0.8333, 0.6667, 0.2236], ["Si", 0.8333, 0.1667, 0.2236], ["C", 0.1667, 0.6667, 0.2376], ["C", 0.3333, 0.0, 0.2376], ["C", 0.1667, 0.1667, 0.2376], ["C", 0.3333, 0.5, 0.2376], ["C", 0.5, 0.8333, 0.2376], ["C", 0.5, 0.3333, 0.2376], ["C", 0.6667, 0.6667, 0.2376], ["C", 0.8333, 0.0, 0.2376], ["C", 0.6667, 0.1667, 0.2376], ["C", 0.8333, 0.5, 0.2376], ["C", 0.0, 0.8333, 0.2376], ["C", 0.0, 0.3333, 0.2376], ["H", 0.1667, 0.6667, 0.2613], ["H", 0.3333, 0.0, 0.2613], ["H", 0.1667, 0.1667, 0.2613], ["H", 0.3333, 0.5, 0.2613], ["H", 0.5, 0.8333, 0.2613], ["H", 0.5, 0.3333, 0.2613], ["H", 0.6667, 0.6667, 0.2613], ["H", 0.8333, 0.0, 0.2613], ["H", 0.6667, 0.1667, 0.2613], ["H", 0.8333, 0.5, 0.2613], ["H", 0.0, 0.8333, 0.2613], ["H", 0.0, 0.3333, 0.2613], ["O", 0.5801, 0.1665, 0.9077], ["Ga", 0.8137, 0.8849, 0.6743], ["Ga", 0.9448, 0.8059, 0.898], ["Hf", 0.3237, 0.135, 0.8279], ["Ga", 0.8476, 0.7395, 0.7354], ["O", 0.5094, 0.0027, 0.643], ["O", 0.149, 0.6624, 0.7838], ["O", 0.0175, 0.0117, 0.9634], ["O", 0.4893, 0.6363, 0.9169], ["O", 0.7149, 0.1966, 0.7951], ["O", 0.1735, 0.3253, 0.6448], ["Ga", 0.6629, 0.4037, 0.7137], ["O", 0.2157, 0.2962, 0.9167], ["O", 0.9659, 0.6545, 0.9118], ["Hf", 0.9225, 0.0457, 0.8521], ["Ga", 0.7231, 0.1175, 0.8962], ["Ga", 0.5061, 0.8237, 0.6654], ["O", 0.906, 0.8007, 0.6969], ["O", 0.3468, 0.0822, 0.7769], ["Hf", 0.5135, 0.0307, 0.7783], ["O", 0.495, 0.845, 0.7949], ["O", 0.6605, 0.8148, 0.9647], ["O", 0.9671, 0.7011, 0.7575], ["O", 0.4707, 0.0657, 0.8245], ["O", 0.3248, 0.0559, 0.7113], ["Ga", 0.0444, 0.5751, 0.7458], ["O", 0.9715, 0.3343, 0.6936], ["O", 0.1702, 0.3674, 0.9649], ["O", 0.1585, 0.5001, 0.914], ["O", 0.141, 0.1567, 0.8508], ["O", 0.4823, 0.4865, 0.6465], ["Hf", 0.9834, 0.6859, 0.6726], ["O", 0.6715, 0.5584, 0.7368], ["Ga", 0.5142, 0.5386, 0.7579], ["O", 0.432, 0.3319, 0.8124], ["O", 0.1169, 0.6986, 0.7093], ["O", 0.7643, 0.7638, 0.912], ["O", 0.7301, 0.0609, 0.8559], ["O", 0.9893, 0.1987, 0.752], ["O", 0.3366, 0.8645, 0.7534], ["Ga", 0.3161, 0.4955, 0.9351], ["O", 0.4838, 0.4967, 0.9636], ["Hf", 0.4847, 0.1263, 0.6755], ["Ga", 0.0346, 0.5416, 0.8939], ["Ga", 0.6616, 0.1574, 0.8346], ["O", 0.8658, 0.0581, 0.6965], ["O", 0.1282, 0.9852, 0.9065], ["O", 0.858, 0.1768, 0.9627], ["Ga", 0.6318, 0.8084, 0.8124], ["O", 0.48, 0.3129, 0.6967], ["O", 0.802, 0.6301, 0.9637], ["Hf", 0.8318, 0.1958, 0.7236], ["Ga", 0.5919, 0.3389, 0.8852], ["O", 0.5862, 0.7357, 0.8494], ["O", 0.1929, 0.2696, 0.6975], ["Ga", 0.3459, 0.334, 0.6689], ["O", 0.6589, 0.3092, 0.6454], ["O", 0.4671, 0.6779, 0.7473], ["O", 0.509, 0.9922, 0.9637], ["O", 0.351, 0.6832, 0.6454], ["Ga", 0.8352, 0.3489, 0.6669], ["Hf", 0.1511, 0.8681, 0.7804], ["Ga", 0.1619, 0.9923, 0.9464], ["Ga", 0.5273, 0.1625, 0.9458], ["O", 0.6497, 0.0248, 0.7451], ["O", 0.6741, 0.5192, 0.8595], ["O", 0.162, 0.9294, 0.8208], ["O", 0.1516, 0.8266, 0.6465], ["O", 0.8531, 0.1963, 0.6447], ["O", 0.6738, 0.8547, 0.643], ["O", 0.6722, 0.321, 0.9654], ["Ga", 0.6228, 0.7697, 0.8879], ["O", 0.874, 0.3943, 0.7477], ["O", 0.3465, 0.1715, 0.6469], ["O", 0.0145, 0.5626, 0.8548], ["O", 0.654, 0.4536, 0.9191], ["O", 0.0715, 0.9871, 0.7651], ["O", 0.398, 0.2184, 0.872], ["Ga", 0.8321, 0.4984, 0.8447], ["O", 0.8757, 0.3625, 0.9124], ["O", 0.4505, 0.9181, 0.6932], ["O", 0.5878, 0.6264, 0.7954], ["O", 0.7785, 0.8549, 0.7513], ["Ga", 0.8313, 0.4867, 0.939], ["O", 0.9052, 0.8684, 0.8633], ["Ga", 0.6201, 0.8475, 0.7315], ["O", 0.9164, 0.1389, 0.8965], ["Ga", 0.017, 0.2037, 0.6708], ["O", 0.6022, 0.9176, 0.9077], ["O", 0.6217, 0.7911, 0.694], ["O", 0.7585, 0.4878, 0.8065], ["Ga", 0.3201, 0.6848, 0.7685], ["O", 0.6776, 0.2175, 0.6975], ["Ga", 0.7433, 0.3672, 0.7767], ["Ga", 0.2216, 0.1786, 0.8891], ["O", 0.9838, 0.514, 0.6452], ["O", 0.835, 0.6841, 0.6442], ["Ga", 0.9247, 0.0185, 0.7708], ["O", 0.1717, 0.843, 0.9633], ["O", 0.7192, 0.3073, 0.8599], ["O", 0.9807, 0.0128, 0.6474], ["O", 0.8315, 0.9745, 0.8089], ["Ga", 0.2869, 0.8659, 0.7138], ["Ga", 0.3808, 0.1993, 0.7411], ["Ga", 0.5198, 0.8277, 0.9434], ["O", 0.5849, 0.2781, 0.7502], ["Ga", 0.1755, 0.3398, 0.7342], ["O", 0.3526, 0.6749, 0.9623], ["Ga", 0.6442, 0.6121, 0.9378], ["Ga", 0.5892, 0.4992, 0.8229], ["O", 0.9773, 0.4866, 0.9636], ["Hf", 0.0083, 0.2899, 0.9306], ["O", 0.3495, 0.3549, 0.7509], ["O", 0.3504, 0.1502, 0.9615], ["O", 0.1858, 0.5111, 0.7447], ["O", 0.8296, 0.4983, 0.6924]]}, "structure_after_r2scan": {"lattice_angstrom": [[9.228, 5.328, 0.0], [-9.228, 5.328, 0.0], [0.0, 0.0, 45.045]], "sites_fractional": [["Si", 0.9984, 0.5052, 0.6084], ["Si", 0.164, 0.834, 0.6099], ["Si", 0.996, 0.0028, 0.6103], ["Si", 0.1676, 0.3354, 0.6081], ["Si", 0.3349, 0.6695, 0.6093], ["Si", 0.3337, 0.1673, 0.6091], ["Si", 0.4956, 0.499, 0.6102], ["Si", 0.668, 0.8383, 0.6066], ["Si", 0.502, 0.0018, 0.6065], ["Si", 0.6629, 0.3311, 0.6084], ["Si", 0.8303, 0.67, 0.608], ["Si", 0.8352, 0.1726, 0.6081], ["C", 0.1669, 0.6693, 0.5954], ["C", 0.332, 0.0005, 0.5953], ["C", 0.1659, 0.1663, 0.5955], ["C", 0.3325, 0.5019, 0.5948], ["C", 0.4999, 0.8347, 0.5936], ["C", 0.4984, 0.334, 0.595], ["C", 0.6627, 0.6669, 0.595], ["C", 0.8347, 0.0051, 0.5942], ["C", 0.6679, 0.1689, 0.5937], ["C", 0.8297, 0.5008, 0.5948], ["C", 0.9993, 0.8374, 0.5952], ["C", 0.002, 0.3387, 0.5948], ["Si", 0.1667, 0.6669, 0.553], ["Si", 0.3324, 0.9999, 0.5528], ["Si", 0.1664, 0.1658, 0.553], ["Si", 0.3332, 0.5004, 0.5529], ["Si", 0.4997, 0.8331, 0.5522], ["Si", 0.4997, 0.3335, 0.5529], ["Si", 0.6653, 0.6659, 0.5528], ["Si", 0.834, 0.0011, 0.5524], ["Si", 0.6673, 0.1671, 0.5522], ["Si", 0.8323, 0.4998, 0.5527], ["Si", 0.0002, 0.8346, 0.553], ["Si", 0.0007, 0.3347, 0.5526], ["C", 0.1667, 0.5, 0.5386], ["C", 0.3333, 0.8333, 0.5386], ["C", 0.1667, 1.0, 0.5386], ["C", 0.3333, 0.3333, 0.5386], ["C", 0.5, 0.6667, 0.5386], ["C", 0.5, 0.1667, 0.5386], ["C", 0.6667, 0.5, 0.5386], ["C", 0.8333, 0.8333, 0.5386], ["C", 0.6667, 1.0, 0.5386], ["C", 0.8333, 0.3333, 0.5386], ["C", 0.0, 0.6667, 0.5386], ["C", 0.0, 0.1667, 0.5386], ["Si", 0.1667, 0.5, 0.4966], ["Si", 0.3333, 0.8333, 0.4966], ["Si", 0.1667, 1.0, 0.4966], ["Si", 0.3333, 0.3333, 0.4966], ["Si", 0.5, 0.6667, 0.4966], ["Si", 0.5, 0.1667, 0.4966], ["Si", 0.6667, 0.5, 0.4966], ["Si", 0.8333, 0.8333, 0.4966], ["Si", 0.6667, 1.0, 0.4966], ["Si", 0.8333, 0.3333, 0.4966], ["Si", 0.0, 0.6667, 0.4966], ["Si", 0.0, 0.1667, 0.4966], ["C", 0.1667, 0.6667, 0.4826], ["C", 0.3333, 0.0, 0.4826], ["C", 0.1667, 0.1667, 0.4826], ["C", 0.3333, 0.5, 0.4826], ["C", 0.5, 0.8333, 0.4826], ["C", 0.5, 0.3333, 0.4826], ["C", 0.6667, 0.6667, 0.4826], ["C", 0.8333, 0.0, 0.4826], ["C", 0.6667, 0.1667, 0.4826], ["C", 0.8333, 0.5, 0.4826], ["C", 0.0, 0.8333, 0.4826], ["C", 0.0, 0.3333, 0.4826], ["Si", 0.1667, 0.6667, 0.4407], ["Si", 0.3333, 0.0, 0.4407], ["Si", 0.1667, 0.1667, 0.4407], ["Si", 0.3333, 0.5, 0.4407], ["Si", 0.5, 0.8333, 0.4407], ["Si", 0.5, 0.3333, 0.4407], ["Si", 0.6667, 0.6667, 0.4407], ["Si", 0.8333, 0.0, 0.4407], ["Si", 0.6667, 0.1667, 0.4407], ["Si", 0.8333, 0.5, 0.4407], ["Si", 0.0, 0.8333, 0.4407], ["Si", 0.0, 0.3333, 0.4407], ["C", 1.0, 0.5, 0.4268], ["C", 0.1667, 0.8333, 0.4268], ["C", 0.0, 0.0, 0.4268], ["C", 0.1667, 0.3333, 0.4268], ["C", 0.3333, 0.6667, 0.4268], ["C", 0.3333, 0.1667, 0.4268], ["C", 0.5, 0.5, 0.4268], ["C", 0.6667, 0.8333, 0.4268], ["C", 0.5, 1.0, 0.4268], ["C", 0.6667, 0.3333, 0.4268], ["C", 0.8333, 0.6667, 0.4268], ["C", 0.8333, 0.1667, 0.4268], ["Si", 1.0, 0.5, 0.3848], ["Si", 0.1667, 0.8333, 0.3848], ["Si", 0.0, 0.0, 0.3848], ["Si", 0.1667, 0.3333, 0.3848], ["Si", 0.3333, 0.6667, 0.3848], ["Si", 0.3333, 0.1667, 0.3848], ["Si", 0.5, 0.5, 0.3848], ["Si", 0.6667, 0.8333, 0.3848], ["Si", 0.5, 1.0, 0.3848], ["Si", 0.6667, 0.3333, 0.3848], ["Si", 0.8333, 0.6667, 0.3848], ["Si", 0.8333, 0.1667, 0.3848], ["C", 0.1667, 0.6667, 0.3708], ["C", 0.3333, 0.0, 0.3708], ["C", 0.1667, 0.1667, 0.3708], ["C", 0.3333, 0.5, 0.3708], ["C", 0.5, 0.8333, 0.3708], ["C", 0.5, 0.3333, 0.3708], ["C", 0.6667, 0.6667, 0.3708], ["C", 0.8333, 0.0, 0.3708], ["C", 0.6667, 0.1667, 0.3708], ["C", 0.8333, 0.5, 0.3708], ["C", 0.0, 0.8333, 0.3708], ["C", 0.0, 0.3333, 0.3708], ["H", 0.1667, 0.6667, 0.347], ["H", 0.3333, 0.0, 0.347], ["H", 0.1667, 0.1667, 0.347], ["H", 0.3333, 0.5, 0.347], ["H", 0.5, 0.8333, 0.347], ["H", 0.5, 0.3333, 0.347], ["H", 0.6667, 0.6667, 0.347], ["H", 0.8333, 0.0, 0.347], ["H", 0.6667, 0.1667, 0.347], ["H", 0.8333, 0.5, 0.347], ["H", 0.0, 0.8333, 0.347], ["H", 0.0, 0.3333, 0.347], ["Si", 0.9966, 0.4957, 0.9993], ["Si", 0.1655, 0.8298, 0.999], ["Si", 0.0004, 0.9987, 0.9991], ["Si", 0.1664, 0.3371, 0.0003], ["Si", 0.3344, 0.6647, 0.999], ["Si", 0.3372, 0.1643, 0.9996], ["Si", 0.4962, 0.4967, 0.0001], ["Si", 0.6676, 0.829, 0.0002], ["Si", 0.5011, 0.9955, 0.0015], ["Si", 0.6693, 0.3301, 0.0019], ["Si", 0.8273, 0.6583, 0.9995], ["Si", 0.8371, 0.1657, 0.9987], ["C", 0.1668, 0.6639, 0.0124], ["C", 0.3339, 0.9973, 0.0138], ["C", 0.1699, 0.1677, 0.0124], ["C", 0.3332, 0.4998, 0.0142], ["C", 0.5001, 0.8299, 0.0139], ["C", 0.5006, 0.3311, 0.0134], ["C", 0.6648, 0.6624, 0.014], ["C", 0.8341, 0.998, 0.0131], ["C", 0.668, 0.1625, 0.0141], ["C", 0.8331, 0.4977, 0.0146], ["C", 0.9972, 0.8289, 0.0127], ["C", 0.9991, 0.3315, 0.0143], ["Si", 0.1667, 0.6659, 0.0552], ["Si", 0.3332, 0.9995, 0.0559], ["Si", 0.1675, 0.167, 0.0553], ["Si", 0.3332, 0.5004, 0.0559], ["Si", 0.4997, 0.8325, 0.056], ["Si", 0.4996, 0.3328, 0.0559], ["Si", 0.6665, 0.6659, 0.0558], ["Si", 0.8336, 0.9997, 0.0554], ["Si", 0.6674, 0.1658, 0.056], ["Si", 0.8336, 0.4999, 0.0561], ["Si", 0.9989, 0.832, 0.0552], ["Si", 0.9995, 0.3329, 0.0558], ["C", 0.1667, 0.5, 0.0697], ["C", 0.3333, 0.8333, 0.0697], ["C", 0.1667, 1.0, 0.0697], ["C", 0.3333, 0.3333, 0.0697], ["C", 0.5, 0.6667, 0.0697], ["C", 0.5, 0.1667, 0.0697], ["C", 0.6667, 0.5, 0.0697], ["C", 0.8333, 0.8333, 0.0697], ["C", 0.6667, 1.0, 0.0697], ["C", 0.8333, 0.3333, 0.0697], ["C", 0.0, 0.6667, 0.0697], ["C", 0.0, 0.1667, 0.0697], ["Si", 0.1667, 0.5, 0.1118], ["Si", 0.3333, 0.8333, 0.1118], ["Si", 0.1667, 1.0, 0.1118], ["Si", 0.3333, 0.3333, 0.1118], ["Si", 0.5, 0.6667, 0.1118], ["Si", 0.5, 0.1667, 0.1118], ["Si", 0.6667, 0.5, 0.1118], ["Si", 0.8333, 0.8333, 0.1118], ["Si", 0.6667, 1.0, 0.1118], ["Si", 0.8333, 0.3333, 0.1118], ["Si", 0.0, 0.6667, 0.1118], ["Si", 0.0, 0.1667, 0.1118], ["C", 0.1667, 0.6667, 0.1258], ["C", 0.3333, 0.0, 0.1258], ["C", 0.1667, 0.1667, 0.1258], ["C", 0.3333, 0.5, 0.1258], ["C", 0.5, 0.8333, 0.1258], ["C", 0.5, 0.3333, 0.1258], ["C", 0.6667, 0.6667, 0.1258], ["C", 0.8333, 0.0, 0.1258], ["C", 0.6667, 0.1667, 0.1258], ["C", 0.8333, 0.5, 0.1258], ["C", 0.0, 0.8333, 0.1258], ["C", 0.0, 0.3333, 0.1258], ["Si", 0.1667, 0.6667, 0.1677], ["Si", 0.3333, 0.0, 0.1677], ["Si", 0.1667, 0.1667, 0.1677], ["Si", 0.3333, 0.5, 0.1677], ["Si", 0.5, 0.8333, 0.1677], ["Si", 0.5, 0.3333, 0.1677], ["Si", 0.6667, 0.6667, 0.1677], ["Si", 0.8333, 0.0, 0.1677], ["Si", 0.6667, 0.1667, 0.1677], ["Si", 0.8333, 0.5, 0.1677], ["Si", 0.0, 0.8333, 0.1677], ["Si", 0.0, 0.3333, 0.1677], ["C", 1.0, 0.5, 0.1815], ["C", 0.1667, 0.8333, 0.1815], ["C", 0.0, 0.0, 0.1815], ["C", 0.1667, 0.3333, 0.1815], ["C", 0.3333, 0.6667, 0.1815], ["C", 0.3333, 0.1667, 0.1815], ["C", 0.5, 0.5, 0.1815], ["C", 0.6667, 0.8333, 0.1815], ["C", 0.5, 1.0, 0.1815], ["C", 0.6667, 0.3333, 0.1815], ["C", 0.8333, 0.6667, 0.1815], ["C", 0.8333, 0.1667, 0.1815], ["Si", 1.0, 0.5, 0.2236], ["Si", 0.1667, 0.8333, 0.2236], ["Si", 0.0, 0.0, 0.2236], ["Si", 0.1667, 0.3333, 0.2236], ["Si", 0.3333, 0.6667, 0.2236], ["Si", 0.3333, 0.1667, 0.2236], ["Si", 0.5, 0.5, 0.2236], ["Si", 0.6667, 0.8333, 0.2236], ["Si", 0.5, 1.0, 0.2236], ["Si", 0.6667, 0.3333, 0.2236], ["Si", 0.8333, 0.6667, 0.2236], ["Si", 0.8333, 0.1667, 0.2236], ["C", 0.1667, 0.6667, 0.2376], ["C", 0.3333, 0.0, 0.2376], ["C", 0.1667, 0.1667, 0.2376], ["C", 0.3333, 0.5, 0.2376], ["C", 0.5, 0.8333, 0.2376], ["C", 0.5, 0.3333, 0.2376], ["C", 0.6667, 0.6667, 0.2376], ["C", 0.8333, 0.0, 0.2376], ["C", 0.6667, 0.1667, 0.2376], ["C", 0.8333, 0.5, 0.2376], ["C", 0.0, 0.8333, 0.2376], ["C", 0.0, 0.3333, 0.2376], ["H", 0.1667, 0.6667, 0.2613], ["H", 0.3333, 0.0, 0.2613], ["H", 0.1667, 0.1667, 0.2613], ["H", 0.3333, 0.5, 0.2613], ["H", 0.5, 0.8333, 0.2613], ["H", 0.5, 0.3333, 0.2613], ["H", 0.6667, 0.6667, 0.2613], ["H", 0.8333, 0.0, 0.2613], ["H", 0.6667, 0.1667, 0.2613], ["H", 0.8333, 0.5, 0.2613], ["H", 0.0, 0.8333, 0.2613], ["H", 0.0, 0.3333, 0.2613], ["O", 0.5751, 0.1532, 0.9075], ["Ga", 0.8111, 0.886, 0.6742], ["Ga", 0.937, 0.8025, 0.8984], ["Hf", 0.3199, 0.1417, 0.8274], ["Ga", 0.8453, 0.7431, 0.7355], ["O", 0.5083, 0.0023, 0.6429], ["O", 0.1478, 0.6678, 0.7837], ["O", 0.015, 0.0088, 0.963], ["O", 0.4779, 0.5999, 0.9136], ["O", 0.7125, 0.1979, 0.7946], ["O", 0.1715, 0.3243, 0.6447], ["Ga", 0.6617, 0.4046, 0.7137], ["O", 0.1994, 0.2843, 0.9163], ["O", 0.9618, 0.6534, 0.9115], ["Hf", 0.9158, 0.0422, 0.8521], ["Ga", 0.6993, 0.0849, 0.8951], ["Ga", 0.5036, 0.8236, 0.6649], ["O", 0.9004, 0.7993, 0.6967], ["O", 0.3392, 0.0883, 0.7756], ["Hf", 0.5099, 0.0403, 0.7766], ["O", 0.4965, 0.8546, 0.7945], ["O", 0.6577, 0.8153, 0.9641], ["O", 0.9584, 0.6973, 0.758], ["O", 0.4647, 0.072, 0.8229], ["O", 0.3221, 0.0561, 0.7105], ["Ga", 0.0395, 0.5762, 0.7462], ["O", 0.97, 0.3349, 0.6934], ["O", 0.165, 0.3654, 0.9644], ["O", 0.1561, 0.4972, 0.9132], ["O", 0.1327, 0.1568, 0.8513], ["O", 0.4808, 0.4847, 0.6463], ["Hf", 0.9807, 0.6858, 0.672], ["O", 0.668, 0.5592, 0.7363], ["Ga", 0.5117, 0.5416, 0.7576], ["O", 0.4235, 0.3431, 0.8142], ["O", 0.1108, 0.6995, 0.7098], ["O", 0.7525, 0.7505, 0.9113], ["O", 0.7092, 0.0391, 0.8543], ["O", 0.9883, 0.2012, 0.7521], ["O", 0.334, 0.8688, 0.7531], ["Ga", 0.308, 0.4874, 0.9347], ["O", 0.4801, 0.4917, 0.9637], ["Hf", 0.4825, 0.1256, 0.6749], ["Ga", 0.0318, 0.541, 0.8939], ["Ga", 0.6539, 0.1496, 0.8336], ["O", 0.8627, 0.0588, 0.6965], ["O", 0.1227, 0.9797, 0.9066], ["O", 0.8524, 0.173, 0.9625], ["Ga", 0.6286, 0.8111, 0.8116], ["O", 0.4764, 0.3129, 0.6973], ["O", 0.7976, 0.6251, 0.9631], ["Hf", 0.8307, 0.1982, 0.7234], ["Ga", 0.5874, 0.3288, 0.885], ["O", 0.5807, 0.713, 0.8473], ["O", 0.1903, 0.2703, 0.6975], ["Ga", 0.3422, 0.3336, 0.6682], ["O", 0.6562, 0.3079, 0.6451], ["O", 0.4624, 0.6803, 0.7471], ["O", 0.5075, 0.9921, 0.9636], ["O", 0.3498, 0.6818, 0.6452], ["Ga", 0.8324, 0.3484, 0.6665], ["Hf", 0.1458, 0.8712, 0.7794], ["Ga", 0.1601, 0.9904, 0.9465], ["Ga", 0.5273, 0.1635, 0.9458], ["O", 0.6454, 0.0276, 0.7441], ["O", 0.6672, 0.5115, 0.8606], ["O", 0.1521, 0.9409, 0.8189], ["O", 0.1496, 0.8247, 0.6463], ["O", 0.8514, 0.1963, 0.6446], ["O", 0.6724, 0.8554, 0.643], ["O", 0.6719, 0.3187, 0.9654], ["Ga", 0.6048, 0.7411, 0.8869], ["O", 0.8689, 0.3956, 0.7476], ["O", 0.3445, 0.1708, 0.6467], ["O", 0.0063, 0.5578, 0.8548], ["O", 0.6477, 0.4389, 0.9192], ["O", 0.06, 0.978, 0.7608], ["O", 0.3914, 0.2103, 0.8722], ["Ga", 0.8232, 0.4917, 0.8449], ["O", 0.8759, 0.3682, 0.9124], ["O", 0.4448, 0.9165, 0.6927], ["O", 0.5878, 0.631, 0.7942], ["O", 0.7724, 0.8566, 0.751], ["Ga", 0.8314, 0.4854, 0.9394], ["O", 0.8987, 0.8666, 0.8636], ["Ga", 0.615, 0.8496, 0.7313], ["O", 0.8964, 0.1298, 0.8961], ["Ga", 0.0137, 0.2028, 0.6703], ["O", 0.5786, 0.8891, 0.9063], ["O", 0.6173, 0.7922, 0.694], ["O", 0.7491, 0.4874, 0.8071], ["Ga", 0.3182, 0.6895, 0.7684], ["O", 0.675, 0.2175, 0.6972], ["Ga", 0.7395, 0.3706, 0.7771], ["Ga", 0.2144, 0.1713, 0.8891], ["O", 0.9818, 0.5137, 0.6451], ["O", 0.8339, 0.6835, 0.644], ["Ga", 0.922, 0.0194, 0.7701], ["O", 0.1707, 0.841, 0.963], ["O", 0.713, 0.2985, 0.8593], ["O", 0.9791, 0.013, 0.6473], ["O", 0.8307, 0.9737, 0.8087], ["Ga", 0.2821, 0.8659, 0.7134], ["Ga", 0.3776, 0.2042, 0.7391], ["Ga", 0.5163, 0.8312, 0.9447], ["O", 0.5803, 0.2736, 0.7503], ["Ga", 0.1726, 0.3433, 0.7338], ["O", 0.3523, 0.6717, 0.9616], ["Ga", 0.6348, 0.5959, 0.9371], ["Ga", 0.5815, 0.5126, 0.825], ["O", 0.9772, 0.4845, 0.9636], ["Hf", 0.9989, 0.2866, 0.9304], ["O", 0.3471, 0.3587, 0.7503], ["O", 0.3492, 0.1491, 0.9611], ["O", 0.1813, 0.5134, 0.7448], ["O", 0.8261, 0.4969, 0.6918]]}, "definitions": "The barrier for holes is the channel's valence edge less the insulator's, and that for electrons is the insulator's conduction edge less the channel's. By our own rule, the glass's valence edge passes over one filled level for every 20 anions, which in oxides usually puts it 0.2 to 0.7 eV under the highest, and with nitrogen can put it further. Its conduction edge passes over up to as many empty levels that are spread over fewer than ten atoms.", "run_times": ["r²SCAN and HSE06 on the channel's crystal (8 atoms): 8 s on 16 vCPUs (Intel Xeon).", "melt, quench and vibrations of the glass with PET-MAD, 6 runs (117 atoms): 2,492 to 3,789 s each on 4 vCPUs (AMD EPYC).", "r²SCAN relaxation of the glass in the DFT code, 6 runs (117 atoms): 137 to 521 s each on 16 vCPUs (AMD EPYC, Intel Xeon).", "levels of the glass in the DFT code, once with HSE06 and twice with dielectric-dependent PBE0, 6 runs (117 atoms): 489 to 868 s each on 16 vCPUs (AMD EPYC).", "melt and quench of the insulator on the channel with PET-MAD, 10 runs (284 atoms): 675 to 10,077 s each on 16 vCPUs (AMD EPYC, Intel Xeon).", "r²SCAN relaxation of the stack in the DFT code, 10 runs (380 atoms): 184 to 358 s each on 16 vCPUs (AMD EPYC, Intel Xeon)."]}